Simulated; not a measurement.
{"formula": "Ba3CdPtO6", "space_group": "R-3c", "property": "band gap", "method": {"name": "HSE06, without phonons or spin–orbit coupling, but for the values that name the coupling", "program": "dft", "known_error": "We have no test on such crystals, and in our tests on nine compounds of Pd, Pt or Ir without moments, none an oxide, fluoride or chloride, HSE06 missed the measured gap by 0.3 eV on average, either way."}, "notes": ["If this gap lies between the filled and the empty d levels of Pt, excitations within that shell can absorb light far below it.", "The change that spin–orbit coupling makes to the gap is from HSE06 made self-consistent with it.", "Coordinates of k are in the reciprocal axes of the conventional cell."], "values": {"band_gap_eV": 3.78, "gap_type": "indirect", "valence_top_at": "zone-boundary point k = (0.5, 0.5, 0)", "conduction_bottom_at": "Γ", "least_direct_gap_eV": 4.02, "least_direct_gap_at": "Γ", "band_gap_with_spin_orbit_eV": 3.69, "least_direct_gap_with_spin_orbit_eV": 3.81}, "structure": {"cell": {"a": 10.142, "c": 11.948}, "sites": [["Ba", "18e", 0.3609, 0, 0.25], ["Cd", "6a", 0, 0, 0.25], ["Pt", "6b", 0, 0, 0], ["O", "36f", 0.0164, 0.1668, 0.3937]], "relaxed_in": "r²SCAN", "starting_structure": "a guess, made by putting other elements into another crystal's structure, and relaxing or resizing it with learned potentials"}, "ground_state": {"method": "r²SCAN", "program": "dft", "energy_above_hull_meV_per_atom": 0, "band_gap_eV": 2.74, "band_gap_with_spin_orbit_eV": 2.64, "magnetic_order": "none"}, "run_times": {"this_property": ["HSE06 single point with band energies, 2 runs (22 atoms, bands at 1 k-point): 33 s (3×3×3 k-mesh) and 39 s (32 k-points) on 16 vCPUs (Intel Xeon).", "HSE06+SOC single point with band energies (22 atoms, 3×3×3 k-mesh, bands at 1 k-point): 2.8 min on 32 vCPUs (Intel Xeon).", "Together these used 1.8 vCPU-hours."]}}